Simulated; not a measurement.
{"formula": "Ba2Ca2BiSbSe", "space_group": "I4mm", "property": "spin–orbit splittings at the band edges", "method": {"name": "r²SCAN with spin–orbit coupling", "program": "dft", "known_error": "In our tests on 11 semiconductors with no atom heavier than tellurium, r²SCAN's split-off energies were typically 5% under the measured ones (in Carrier and Wei, arXiv:cond-mat/0403409), while its gaps are usually too narrow, and its spin splittings have had only one test against measurement (Sakano et al., arXiv:1205.3005)."}, "notes": ["The bands, and so the gap, were made self-consistent with spin–orbit coupling, with no atom moved.", "Coordinates of k are in the reciprocal axes of the conventional cell.", "The remaining notes are on the crystal's structure and ground state.", "The ground state's two gaps alone don't show whether spin–orbit coupling has inverted the bands.", "Without spin–orbit coupling, the gap in r²SCAN+rVV10 of a compound of Pb, Bi or Po can be far wider than the real one, as it is in PbTe and Bi₂Te₃.", "With spin–orbit coupling a gap in r²SCAN+rVV10 is usually too narrow, unless the bands are inverted, so it needn't be nearer the real one than the gap without."], "caution": "Some of these results are doubtful; see the notes after them.", "structure": {"cell": {"a": 5.356, "c": 18.148}, "sites": [["Ba", "2a", 0, 0, 0], ["Ba", "2a", 0, 0, 0.3531], ["Ca", "4b", 0, 0.5, 0.1739], ["Bi", "2a", 0, 0, 0.8029], ["Sb", "2a", 0, 0, 0.5504], ["Se", "2a", 0, 0, 0.1766]], "relaxed_in": "r²SCAN+rVV10", "starting_structure": "a calculated one from the Open Quantum Materials Database"}, "values": {"r²SCAN_gap_without_the_coupling_eV": 0.78, "r²SCAN_gap_with_the_coupling_eV": 0.43, "valence_top_at": "zone-boundary point k = (0, 0, 1)", "conduction_bottom_at": "zone-boundary point k = (0, 0, 1)", "valence_spin_splitting_meV": 0, "valence_spin_splitting_coefficient_α_eV_Å": "under 0.05", "conduction_spin_splitting_meV": 0, "conduction_spin_splitting_coefficient_α_eV_Å": "under 0.05"}, "ground_state": {"method": "r²SCAN+rVV10", "program": "dft", "energy_above_hull_meV_per_atom": 55, "magnetic_order": "none"}, "notes_on_the_results": {"notes": ["In so narrow a gap the coupling may have inverted the bands, which this calculation doesn't check.", "Without the coupling, neither edge is a threefold level that lies clear of the other bands, so no split-off energy is given.", "Spins at the valence edge: the band's two branches lie within 1 meV of each other. Near the zone-boundary point k = (0, 0, 1) they have no splitting that is linear in k, or one with a coefficient under 0.05 eV Å. The fit gives about 0.033, which is too small to be resolved here.", "Spins at the conduction edge: the band's two branches lie within 1 meV of each other. Near the zone-boundary point k = (0, 0, 1) they have no splitting that is linear in k, or one with a coefficient under 0.05 eV Å. The fit gives about 0.028, which is too small to be resolved here."]}, "run_times": {"this_property": ["r²SCAN single point, 2 runs (7 atoms): 6 s (36 k-points) and 8 s (147 k-points) on 4 vCPUs (AMD EPYC).", "r²SCAN single point with band energies, 2 runs (7 atoms, 100 k-points): 11 s (bands at 10 k-points) and 18 s (bands at 59 k-points) on 4 vCPUs (AMD EPYC).", "r²SCAN+SOC single point with band energies (7 atoms, 75 k-points, with a search for the band edges over many further k-points): 23 s on 16 vCPUs (AMD EPYC).", "Together these used 9.0 vCPU-minutes."]}}